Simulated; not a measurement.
{"formula": "Cs2ScInI6", "space_group": "Fm-3m", "property": "orbital make-up of the electronic states", "method": {"name": "r²SCAN+rVV10, with Löwdin's projections of the states", "program": "our DFT code", "known_error": "In our tests on 61 crystals, our DFT code and VASP agreed within 0.05 eV on a centre and 1 point on a share nine times in ten, but another choice of orbitals often changes a share by 10 to 60% of itself, and typically moves a centre by 0.1 eV, or by 0.3 for an early metal's d and 0.7 for a metal's p."}, "notes": ["Our DFT code projects the states on free atoms' orbitals, made orthogonal by Löwdin's method, and our own script averages over energy, so counts and shares are approximate.", "A shell's centre is the mean energy of the middle 80% of its filled states, over all its element's atoms, and its marks are the means around their 10% and 90% points. Its count includes its share of the bonds, so a formally empty shell has one too.", "Energies are from the valence-band top, and states are counted down to −17 eV. A shell may have gaps between its marks, so its centre is a mean and needn't be a level. Weight in a distant band can pull a mark far out, and the centre too.", "The shares of the highest filled and the lowest empty state are means over any states that are degenerate with them. Those within 0.3 eV can differ, since a flatter band nearby can outweigh that state.", "The rest of the states lies in shells that aren't named, such as most elements' outer s, or in no orbital, as between the atoms. Most metals' empty p shells aren't projected on, so their neighbours' counts and shares take in part of that weight.", "The empty d shell of Cs isn't projected on, so the other atoms' shares take in part of that weight.", "The d shell of Sc is wide enough to take in part of the neighbours' states, so its weight in the filled states can be too high.", "These states are calculated without spin–orbit coupling, which would split Cs 5p, I 5p and In 5p.", "The remaining notes are on the crystal's structure and ground state.", "The gap of a halide in r²SCAN+rVV10 is typically 25 to 35% too narrow, by our tests."], "structure": {"cell": {"a": 12.206}, "sites": [["Cs", "8c", 0.25, 0.25, 0.25], ["Sc", "4a", 0, 0, 0], ["In", "4b", 0.5, 0.5, 0.5], ["I", "24e", 0.2355, 0, 0]], "relaxed_in": "r²SCAN+rVV10", "starting_structure": "a calculated one from the Materials Project"}, "values": {"filled_shells": {"Cs 5p": {"electrons_per_atom": 6.0, "centre_eV": -8.56, "lower_mark_eV": -8.6, "upper_mark_eV": -8.5}, "Sc 3d": {"electrons_per_atom": 1.6, "centre_eV": null, "lower_mark_eV": null, "upper_mark_eV": -0.8}, "In 5s": {"electrons_per_atom": 1.9, "centre_eV": -2.78, "lower_mark_eV": -5.7, "upper_mark_eV": -0.2}, "In 5p": {"electrons_per_atom": 1.1, "centre_eV": null, "lower_mark_eV": null, "upper_mark_eV": -2.1}, "I 5p": {"electrons_per_atom": 5.4, "centre_eV": -2.22, "lower_mark_eV": -3.6, "upper_mark_eV": -1.2}}, "shares_within_0.3_eV_of_the_valence_band_top_percent": {"In 5s": 42, "I 5p": 42, "Sc 3d": 9, "the rest": 6}, "shares_within_0.3_eV_of_the_conduction_band_bottom_percent": {"Sc 3d": 86, "I 5p": 8, "In 5p": 1, "the rest": 4}, "shares_of_the_highest_filled_state_percent": {"I 5p": 48, "In 5s": 46, "the rest": 6}, "shares_of_the_lowest_empty_state_percent": {"Sc 3d": 88, "I 5p": 4, "the rest": 8}}, "ground_state": {"method": "r²SCAN+rVV10", "program": "our DFT code", "energy_above_hull_meV_per_atom": 46, "magnetic_order": "none"}, "notes_on_the_results": {"notes": ["Part of Sc 3d lies far down, among the s bands, which pull its lower mark down to −7.6 eV, and can pull its centre too, which comes out at −2.68 eV, so neither is given as a value.", "Part of In 5p lies far down, among the s bands, which pull its lower mark down to −12.4 eV, and can pull its centre too, which comes out at −5.23 eV, so neither is given as a value.", "The highest energy at which Cs 5p holds most of the states is −8.49 eV, and the next band begins 2.95 eV above that."]}, "run_times": {"this_property": ["Our DFT code, r²SCAN+rVV10 single point with density of states (10 atoms, 4×4×4 k-mesh, 8×8×8 k-mesh for the density of states): 20 s on 16 vCPUs (Intel Xeon)."]}}